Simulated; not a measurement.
{"formula": "LaMn4Al8", "space_group": "I4/mmm", "property": "thermal expansion", "method": {"name": "the quasi-harmonic approximation to first order (Grüneisen's relation), by finite displacements in r²SCAN", "program": "The DFT code for the forces and stresses, with our own scripts for the phonons and their sums", "known_error": "In our test of r²SCAN on 24 metals, mostly elements, the mean coefficient near 300 K was typically 10% from the measured one, and nine in ten were within 27%, while along an axis r²SCAN and PBEsol differed by up to 7 × 10⁻⁶/K in seven metals, and by 17 in a layered one."}, "notes": ["The phonons are frozen waves at 6 special wavevectors, in supercells of up to 78 atoms, with the crystal pulled and pushed by up to 0.8%.", "The modes and the stiffness are kept as at 0 K, so above 300 K a real crystal's coefficient usually rises further than these do.", "The full quasi-harmonic approximation, which lets the crystal soften as it swells, is no surer than the first order. Here the full approximation takes each frequency as a straight line in the strain. In our test on seven cubic crystals, a fifth to a third of its rise over the first-order value came from that simplification.", "The listed modes are at the volume of 0 K, and their Grüneisen parameters are for pressure from all sides. A single mode's is less sure than a group's, above all at a low frequency.", "In a metal the axes are much less sure than their mean.", "Left out are defects, melting and other changes of phase, and any anharmonicity beyond the modes' shift with strain.", "The spins are held in their order of 0 K at every temperature, so the change of volume as that order is lost, as in Invar, is left out too, as is their heat capacity.", "Heat's excitation of an ion's low-lying d or f levels isn't calculated, so where such levels are unequally filled the axes can be far off.", "In our test of r²SCAN on magnetic metals, the mean coefficient was 1% too high for Fe, 18% too high for Co, 19% too low for Ni (against values from memory), and 2.4 times the measured one for Cr, which is near its Néel point.", "A mean coefficient is over the directions, and at one temperature unless a range is named. The bulk moduli are Reuss's bound. Those at 0 and 300 K are the static lattice's at those temperatures' volumes, so they have only the softening that comes from swelling. The modes are grouped by frequency, and their Grüneisen parameters are weighted by heat capacity. Those, the thermal pressures and any compliances are at the volume of 0 K with zero-point motion, and the mean coefficient is the thermal pressure over three times the modulus there.", "Wavevectors q are in the reciprocal axes of the conventional cell. After ≡ comes the shortest equivalent one.", "The remaining notes are on the crystal's structure and ground state.", "A non-collinear magnetic order, of which none was calculated, may be lower.", "r²SCAN can give a metal moments that are too large, or that the real one lacks, and can choose the wrong order."], "caution": "Some of these results are doubtful; see the notes after them.", "structure": {"cell": {"a": 9.047, "c": 5.142}, "sites": [["La", "2a", 0, 0, 0], ["Mn", "8f", 0.25, 0.25, 0.25], ["Al", "8i", 0.3462, 0, 0], ["Al", "8j", 0.2736, 0.5, 0]], "relaxed_in": "r²SCAN", "starting_structure": "a calculated one from the Materials Project"}, "values": {"mean_linear_expansion_at_300_K_1e-6_per_K": 14.9, "expansion_by_axis_at_300_K_1e-6_per_K": {"a": 13.0, "b": 13.0, "c": 18.9}, "thermal_pressure_by_axis_at_300_K_MPa_per_K": {"a": 3.6, "b": 3.6, "c": 3.8}, "compliances_at_0_K_per_TPa": {"S11 + S12": 4.52, "S13": -0.84, "S33": 6.56}, "mean_linear_expansion_by_temperature_1e-6_per_K": {"100 K": 7.7, "200 K": 13.2, "300 K": 14.9, "400 K": 15.7, "500 K": 16.1, "700 K": 16.7, "1000 K": null, "1300 K": null}, "mean_linear_expansion_from_300_to_1000_K_1e-6_per_K": null, "fully_quasi_harmonic_expansion_at_300_K_1e-6_per_K": 16.1, "electrons_part_of_expansion_1e-6_per_K": 0.4, "mean_gruneisen_parameter_at_300_K": 1.58, "mean_frequency_by_third_of_the_modes_cm-1": {"lowest": 144, "middle": 223, "highest": 306}, "gruneisen_parameter_by_third_of_the_modes": {"lowest": 1.6, "middle": 1.5, "highest": 1.6}, "part_of_mean_expansion_by_third_of_the_modes_1e-6_per_K": {"lowest": 5.2, "middle": 4.8, "highest": 4.5}, "thermal_pressure_at_300_K_MPa_per_K": 3.7, "zero_point_swelling_percent_of_volume": 0.77, "volume_at_300_K_Å3_per_atom": 16.45, "density_at_300_K_g_per_cm3": 4.46, "static_bulk_modulus_GPa": 84, "bulk_modulus_at_0_K_GPa": 82, "bulk_modulus_at_300_K_GPa": 79, "heat_capacity_at_constant_pressure_at_300_K_J_per_K_mol_atoms": 23.3, "specific_heat_at_300_K_J_per_g_K": 0.527, "electrons_part_of_heat_capacity_J_per_K_mol_atoms": 0.3, "calculated_wavevectors": [{"at": "q = (1/3, 0, 0)", "percent_of_zone": 14.8, "modes_as_cm-1_and_gruneisen_parameter": [[41, 1.4], [46, 1.3], [81, 1.8], [124, 1.4], [126, 1.8], [128, 1.5], [132, 1.2], [167, 1.7], [174, 1.33], [174, 1.54], [176, 1.99], [190, 1.22], [193, 1.19], [197, 1.41], [202, 1.35], [210, 1.51], [213, 1.87], [214, 1.47], [223, 1.64], [224, 1.58], [225, 1.77], [235, 1.69], [237, 1.65], [239, 1.29], [241, 1.49], [246, 1.51], [256, 1.51], [292, 1.61], [293, 1.54], [297, 1.56], [302, 1.57], [302, 1.74], [306, 1.66], [308, 1.41], [312, 1.64], [317, 1.62], [326, 1.64], [346, 1.54], [358, 1.51]]}, {"at": "q = (2/3, 1/3, 0)", "percent_of_zone": 14.8, "modes_as_cm-1_and_gruneisen_parameter": [[85, 1.3], [92, 1.7], [105, 1.3], [107, 1.5], [126, 1.7], [128, 1.6], [132, 1.4], [165, 1.6], [169, 1.4], [170, 1.55], [173, 2.13], [184, 1.38], [188, 1.57], [197, 1.25], [199, 1.27], [205, 1.27], [208, 1.56], [218, 1.78], [222, 1.74], [224, 1.43], [226, 1.39], [227, 1.78], [229, 1.68], [234, 1.6], [244, 1.43], [252, 1.5], [266, 1.53], [288, 1.42], [291, 1.66], [294, 1.61], [300, 1.58], [302, 1.81], [308, 1.57], [312, 1.64], [312, 1.59], [315, 1.49], [332, 1.58], [335, 1.57], [364, 1.56]]}, {"at": "q = (0, 0, 1) ≡ (1, 0, 0)", "percent_of_zone": 3.7, "modes_as_cm-1_and_gruneisen_parameter": [[92, 1.8], [100, 1.4], [100, 1.4], [106, 1.5], [110, 1.1], [110, 1.1], [126, 1.2], [170, 1.44], [176, 2.19], [184, 1.44], [184, 1.44], [194, 1.43], [194, 1.7], [194, 1.7], [199, 1.1], [213, 1.48], [216, 1.05], [219, 1.75], [219, 1.75], [221, 1.7], [230, 1.4], [230, 1.4], [232, 1.72], [232, 1.72], [253, 1.42], [261, 1.46], [274, 1.51], [277, 1.53], [277, 1.53], [291, 1.64], [294, 1.56], [294, 1.93], [308, 1.54], [312, 1.63], [312, 1.63], [314, 1.59], [314, 1.59], [335, 1.4], [375, 1.53]]}, {"at": "q = (0, 0, 1/3)", "percent_of_zone": 7.4, "modes_as_cm-1_and_gruneisen_parameter": [[79, 1.6], [79, 1.6], [101, 1.9], [126, 2.0], [129, 1.5], [129, 1.5], [159, 1.4], [166, 1.6], [170, 1.69], [170, 1.69], [183, 1.68], [193, 1.29], [193, 1.29], [196, 1.56], [198, 1.59], [208, 1.47], [208, 1.47], [214, 1.56], [221, 1.59], [222, 1.65], [223, 1.61], [223, 1.61], [240, 1.34], [240, 1.34], [247, 1.5], [250, 1.51], [254, 1.91], [283, 1.5], [290, 1.67], [290, 1.67], [291, 1.55], [300, 1.51], [300, 1.51], [302, 1.62], [313, 1.65], [314, 1.35], [326, 1.73], [344, 1.55], [344, 1.55]]}, {"at": "q = (1/3, 1/3, 1/3)", "percent_of_zone": 29.6, "modes_as_cm-1_and_gruneisen_parameter": [[88, 1.9], [100, 1.6], [108, 1.7], [131, 1.8], [132, 1.4], [148, 1.7], [149, 1.6], [161, 1.4], [168, 1.8], [173, 1.54], [178, 1.53], [181, 1.56], [192, 1.53], [194, 1.52], [196, 1.63], [205, 1.53], [212, 1.35], [215, 1.43], [215, 1.51], [220, 1.46], [226, 1.53], [230, 1.48], [237, 1.55], [239, 1.51], [248, 1.77], [256, 1.53], [259, 1.52], [280, 1.42], [287, 1.62], [290, 1.64], [292, 1.48], [292, 1.67], [297, 1.58], [305, 1.65], [313, 1.67], [317, 1.36], [332, 1.64], [343, 1.52], [346, 1.62]]}, {"at": "q = (2/3, 0, 1/3)", "percent_of_zone": 29.6, "modes_as_cm-1_and_gruneisen_parameter": [[94, 2.0], [99, 1.6], [109, 1.6], [126, 1.6], [138, 1.6], [145, 1.5], [156, 1.5], [157, 1.4], [164, 1.8], [165, 1.6], [172, 1.61], [187, 1.87], [195, 1.38], [202, 1.68], [203, 1.45], [208, 1.58], [210, 1.54], [213, 1.51], [218, 1.52], [221, 1.46], [222, 1.46], [232, 1.46], [234, 1.43], [242, 1.67], [248, 1.68], [252, 1.48], [264, 1.52], [277, 1.39], [284, 1.5], [287, 1.65], [289, 1.54], [299, 1.61], [300, 1.58], [302, 1.65], [311, 1.66], [319, 1.45], [331, 1.56], [332, 1.57], [356, 1.58]]}]}, "ground_state": {"method": "r²SCAN", "program": "dft", "energy_above_hull_meV_per_atom": 17, "magnetic_order": "antiferromagnetic"}, "notes_on_the_results": {"notes": ["As a check, a set that samples the zone more coarsely (3 special wavevectors, in supercells of up to 52 atoms) gives a mean coefficient of 14.9 × 10⁻⁶/K and a mean Grüneisen parameter of 1.57, both at 300 K. Along an axis the two sets' coefficients differ by up to 0.3 × 10⁻⁶/K. Both sets were chosen by the learned potential PET-OMat, which gives 29.2 × 10⁻⁶/K for the mean coefficient at 300 K, on a structure that the potential relaxed and DFT didn't.", "By 1000 K its length along an axis has changed by over 1.7%, beyond which this first-order theory isn't trusted. At face value, and if the crystal stays solid, its mean coefficients in 10⁻⁶/K are 17.2 at 1000 K, 17.6 at 1300 K and an average of 16.4 from 300 to 1000 K, none of which is counted as a result.", "In the coarser set of wavevectors, the Grüneisen parameters of the groups of modes differ by up to 0.02, and their mean frequencies by up to 1%.", "No mode at these wavevectors has a negative Grüneisen parameter.", "In DFT the crystal has no imaginary mode at the wavevectors that were calculated for these numbers, near the volume that zero-point motion gives it. The electrons are smeared by 0.25 eV, which can hide an instability that comes from states near the Fermi level. The crystal is stable throughout the zone in the learned potential PET-OMat, on a structure that the potential relaxed and DFT didn't.", "A separate calculation of its harmonic spectrum, by frozen waves, found no imaginary mode at its own wavevectors.", "The remaining notes are on the crystal's structure and ground state.", "Against the structure on which the magnetic orders were first compared, the lowest one's relaxation strains the crystal by up to 1.7% and shifts atoms by up to 0.04 Å."]}, "run_times": {"this_property": ["The learned potential PET-OMat, relaxation, and quasi-harmonic phonons in supercells (13-atom unit cell): 92 s on 4 vCPUs (AMD EPYC).", "r²SCAN single point, 238 runs (spin-polarised): from 9 s (26 atoms, 80 k-points) to 11 min (78 atoms, 24 k-points) on 16 vCPUs, summing to 8.6 h.", "Together these used 137 vCPU-hours."]}}